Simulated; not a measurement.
{"formula": "Ba8SrGa2", "space_group": "C2/m", "property": "plasma frequency and Fermi velocity", "method": {"name": "r²SCAN", "program": "The DFT code and BoltzTraP2 26.3.1", "known_error": "In our tests on 28 metals, its plasma frequencies missed the measured ones by 13% in the median and were mostly too high, most of all in the magnets Fe and FeSn, at 1.7 and 2.6 times the measured."}, "notes": ["BoltzTraP2 interpolated the bands from 783 irreducible k-points. The sums over the Fermi surface are at 300 K, without spin–orbit coupling. The plasma frequency is Drude's, unscreened. All electrons are taken to have one mean free path λ, which isn't calculated. Correlations that make electrons heavier are left out.", "These are the figures of the magnetic order that is given, and can change much with that order."], "caution": "The crystal's structure or ground state is in some doubt; see the notes after the results.", "structure": {"cell": {"a": 22.386, "b": 5.549, "c": 9.892, "beta": 113.28}, "sites": [["Ba", "4i", 0.1117, 0, 0.4934], ["Ba", "4i", 0.187, 0, 0.9724], ["Ba", "4i", 0.3069, 0, 0.6972], ["Ba", "4i", 0.4442, 0, 0.2634], ["Sr", "2a", 0, 0, 0], ["Ga", "4i", 0.3031, 0, 0.3134]], "relaxed_in": "r²SCAN", "starting_structure": "a calculated one from the Alexandria database"}, "values": {"plasma_frequency_eV": 1.21, "rms_fermi_velocity_1e5_m_per_s": 2.02, "resistivity_times_mean_free_path_1e-16_ohm_m2": 74.4, "lowest_plasma_frequency_eV": 0.87, "highest_plasma_frequency_eV": 1.39, "resistivity_times_mean_free_path_along_best_axis_1e-16_ohm_m2": 58.7, "resistivity_times_mean_free_path_along_worst_axis_1e-16_ohm_m2": 130, "spin_polarisation_of_current_percent": -22}, "ground_state": {"method": "r²SCAN", "program": "dft", "energy_above_hull_meV_per_atom": 41, "magnetic_order": "ferromagnetic", "kind_of_order_is_decided_in_this_method": false}, "notes_on_the_results": {"notes": ["The plasma frequency is 1.39 eV at 10° from a, 1.31 along b and 0.87 at 10° from the normal to the ab plane, with a root mean square of 1.21.", "The resistivity times λ is 58.7 × 10⁻¹⁶ Ω m² at 10° from the normal to the bc plane, 64.3 along b and 130 at 10° from c, with a harmonic mean of 74.4.", "The mean plasma frequency is 0.76 eV for the majority spin and 0.94 eV for the minority spin, which add in squares. In these sums the two spins have 0.30 and 0.41 states per eV and atom, with root-mean-square velocities of 1.95 and 2.07 × 10⁵ m/s. With one relaxation time, the current's spin polarisation is 22%, in favour of the minority spin.", "The remaining notes are on the crystal's structure and ground state.", "The magnetic order is undecided, since a rougher run with opposed spins, which are slight within the atomic spheres, ended near or below parallel spins and wasn't followed up. DFT often gives a metal weak moments that the real one lacks, so this one's may not be real."]}, "run_times": {"this_property": ["r²SCAN single point with band energies, 7 runs (11 atoms, 160 k-points, spin-polarised): from 54 s (bands at 40 k-points) to 3.1 min (bands at 783 k-points) on 16 vCPUs (AMD EPYC), summing to 12 min.", "BoltzTraP2, band interpolation and Boltzmann transport, 4 runs (11 atoms): from 3 s (17 bands, 40 irreducible k-points) to 7 s (18 bands, 783 irreducible k-points) on 4 vCPUs (AMD EPYC), summing to 18 s.", "Together these used 3.3 vCPU-hours."]}}